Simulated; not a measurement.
{"formula": "NaCaVCl6", "space_group": "P-31c", "property": "Bader charges", "method": {"name": "r²SCAN+U+rVV10 (U = 1 eV on V), with Bader's analysis of the density", "program": "our DFT code", "known_error": "In our tests on over 100 crystals, our DFT code's and VASP's mean charges of an element differed by 0.01 e in the median, and by about 0.3 e at most, in perchlorates, where our DFT code's match a calculation with all the electrons."}, "notes": ["A Bader charge is not an oxidation state: in a salt it's usually smaller, and in an alloy it also counts how the atoms share the space.", "Our own script averages the atoms' charges, and gives any maximum of the density on a bond between two like atoms of a non-metal or metalloid to those atoms.", "The remaining notes are on the crystal's structure and ground state.", "In our tests on five chlorides and bromides, the gap in r²SCAN with a U was up to 1.5 eV too narrow.", "r²SCAN+U+rVV10 can choose the wrong magnetic order, or give one to a crystal that really has none."], "caution": "The crystal's structure or ground state is in some doubt; see the notes after the results.", "values": {"mean_charges_e": {"Na": 0.89, "Ca": 1.6, "V": 1.8, "Cl": -0.71}, "mean_basin_volumes_Å3": {"Na": 9.4, "Ca": 13.1, "V": 9.3, "Cl": 31.4}}, "structure": {"cell": {"a": 6.613, "c": 11.656}, "sites": [["Na", "2b", 0, 0, 0], ["Ca", "2c", "1/3", "2/3", 0.25], ["V", "2d", "2/3", "1/3", 0.25], ["Cl", "12i", 0.0364, 0.3714, 0.631]], "relaxed_in": "r²SCAN+U+rVV10 (U = 1 eV on V)", "starting_structure": "a calculated one from the Alexandria database"}, "ground_state": {"method": "r²SCAN+U+rVV10", "program": "our DFT code", "energy_above_hull_meV_per_atom": 12, "magnetic_order": "ferromagnetic", "kind_of_order_is_decided_in_this_method": false}, "notes_on_the_results": {"notes": ["The remaining notes are on the crystal's structure and ground state.", "The magnetic order is undecided, since the lowest states are too close to rank with confidence.", "The gap depends on the order: in r²SCAN+U+rVV10 and on the same k-points, another state, with opposed spins and no net moment, has a gap that is 0.12 eV wider."]}, "run_times": {"this_property": ["Our DFT code, r²SCAN+U+rVV10 single point with Bader charges (18 atoms, 144 k-points, spin-polarised): 67 s on 16 vCPUs (Intel Xeon)."]}}